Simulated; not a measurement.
{"formula": "Ba3VS5", "space_group": "Pnma", "property": "altermagnetism and spin splitting", "method": {"name": "r²SCAN+rVV10", "program": "dft", "known_error": "Its classing of a given order agreed with a second analysis for all 137 antiferromagnets in our tests, and r²SCAN overstated the largest splitting by 40% in the one metal that we set against photoemission (Yang et al., arXiv:2405.12575)."}, "notes": ["These values belong to the calculated collinear order, which may well not be the real one, and another order would have others.", "In the calculated order, spins are opposed in all of the V–V pairs at 6.06 Å and in none at 6.24 Å. The real crystal's pattern can be another.", "The remaining notes are on the crystal's structure and ground state.", "Without a U, the gap in r²SCAN+rVV10 of a compound with moments on an open d shell can be several times too narrow.", "r²SCAN+rVV10 can choose the wrong magnetic order, or give one to a crystal that really has none."], "caution": "Some of these results are doubtful; see the notes after them.", "values": {"is_altermagnet": true, "largest_spin_moment_within_a_sphere_μB": 0.83, "wave_type": "d", "mean_splitting_in_the_top_1_eV_of_filled_states_eV": 0.005, "mean_splitting_in_the_bottom_1_eV_of_empty_states_eV": 0.008, "largest_splitting_in_those_filled_states_eV": 0.016, "is_clearly_below_other_sorts_of_order": false, "best_other_order_less_best_altermagnet_meV_per_magnetic_atom": 0.4}, "structure": {"cell": {"a": 11.946, "b": 9.568, "c": 8.63}, "sites": [["Ba", "4c", 0.0216, 0.25, 0.1078], ["Ba", "8d", 0.1817, 0.0205, 0.587], ["V", "4c", 0.4048, 0.25, 0.8088], ["S", "4c", 0.2247, 0.25, 0.8633], ["S", "4c", 0.2646, 0.25, 0.3215], ["S", "4c", 0.4929, 0.25, 0.0281], ["S", "8d", 0.0526, 0.559, 0.1841]], "relaxed_in": "r²SCAN+rVV10", "starting_structure": "a guess, made by putting other elements into another crystal's structure, and relaxing or resizing it with learned potentials"}, "ground_state": {"method": "r²SCAN+rVV10", "program": "dft", "energy_above_hull_meV_per_atom": 0, "magnetic_order": "antiferromagnetic"}, "notes_on_the_results": {"notes": ["It is an altermagnet, of d-wave type. No translation or inversion takes one spin's atoms to the other's, but a twofold screw rotation does. So the two spins' bands are split, with a sign that changes across two surfaces through Γ. Of the orders that were searched, the best that isn't an altermagnet lies within 1 meV per V of it, which is too close to rank. That compares the best order of each sort on the structure and k-points of the search's rougher runs, and so leaves out what each gains by relaxing. An order that alternates from cell to cell is no altermagnet. For each of the 7 distinct ways to double the cell, the one that is most like this order was also run, with no atom moved from this order's own relaxed structure. The lowest of those, which alternates across the (010) planes, lies within 1 meV per V of it, which is too close to rank. The energy that is given for the best other order counts the lowest of the doubled cells too.", "The splittings leave out spin–orbit coupling, and are between each band and the same band of the other spin at its k-point. A mean splitting is over a mesh of 251 k-points that is skewed to keep off the planes where symmetry allows no splitting. The largest splitting found in the top 1 eV of the filled states is 0.016 eV, between −0.13 and −0.11 eV from the valence top, at a point near k = (0.26, 0.09, 0.05). Bands are paired in order of energy, which understates a splitting where they cross. Here k is in the reciprocal axes of the conventional cell."]}, "run_times": {"this_property": ["r²SCAN+rVV10 single point with band energies (36 atoms, 54 k-points, bands at 125 k-points, spin-polarised): 2.3 min on 16 vCPUs (AMD EPYC).", "r²SCAN+rVV10 single point, 8 runs (spin-polarised): from 29 s (36 atoms, 32 k-points) to 74 s (72 atoms, 16 k-points) on 16 vCPUs (AMD EPYC), summing to 7.3 min.", "Together these used 2.6 vCPU-hours."]}}